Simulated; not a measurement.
{"formula": "Zn3PBr2F", "space_group": "Pm", "property": "refractive index and optical absorption", "method": {"name": "r²SCAN+rVV10 by independent particles, moved to HSE06's gap, without excitons, local fields, phonons or spin–orbit coupling", "program": "dft", "known_error": "In our tests on 54 crystals with direct gaps over 1.2 eV, it missed the refractive index measured below the gap by 3% on average, while Abbe numbers were about a quarter too high, and absorption near the edge was often only half the measured."}, "notes": ["The onsets share the error of HSE06's gap. In our tests on 150 semiconductors to which it gave 1 to 4 eV, HSE06 missed the measured gap by 0.3 eV on average, and was up to about 1 eV too narrow in ionic ones.", "The remaining notes are on the crystal's structure and ground state.", "The gap in r²SCAN+rVV10 is typically 20 to 30% too narrow, by our tests."], "values": {"refractive_index_at_long_wavelengths": 2.02, "electronic_permittivity": 4.06, "refractive_index_at_589_nm": 2.1, "refractive_index_at_589_nm_by_polarisation": {"at 32° from a": 2.02, "at 26° from c": 2.11, "along b": 2.17}, "birefringence_at_long_wavelengths": 0.125, "birefringence_at_589_nm": 0.151, "abbe_number": 15, "onset_of_direct_absorption_at_1_per_μm_eV": 3.34, "onset_above_band_gap_eV": 0.54, "onset_of_direct_absorption_at_10_per_μm_eV": 4.31, "direct_absorption_at_589_nm_per_μm": 0, "efficiency_of_an_ideal_solar_cell_0.5_μm_thick_by_direct_absorption_percent": 3.9}, "structure": {"cell": {"a": 6.433, "b": 3.988, "c": 6.893, "beta": 96.46}, "sites": [["Zn", "1a", 0, 0, 0], ["Zn", "1a", 0.4956, 0, 0.7491], ["Zn", "1b", 0.0287, 0.5, 0.5875], ["P", "1a", 0.1433, 0, 0.7153], ["Br", "1b", 0.0803, 0.5, 0.2174], ["Br", "1b", 0.6265, 0.5, 0.5585], ["F", "1a", 0.6969, 0, 0.9733]], "relaxed_in": "r²SCAN+rVV10", "starting_structure": "a calculated one, made by putting other elements into a structure from the Materials Project or the Crystallography Open Database and relaxing it with the learned potential PET-OMat"}, "ground_state": {"method": "r²SCAN+rVV10", "program": "dft", "energy_above_hull_meV_per_atom": 57, "magnetic_order": "none"}, "notes_on_the_results": {"notes": ["Every transition is moved up by 0.64 eV, which makes the least direct gap 2.80 eV, as in HSE06. That is also its band gap.", "The transition across r²SCAN+rVV10's least direct gap, at Γ, is allowed: its Kane energy 2|p|²/m is 1.15 eV, as a mean over polarisations.", "Direct absorption that is under 1 per μm, but can still matter in a thick piece, begins at the least direct gap of 2.80 eV.", "Some polarisation reaches 1 per μm at 2.85 eV, and at 3.75 eV all of them do, a spread of 0.90 eV. The first polarisation lies along b and the last at 5° from a, 90° apart.", "Up to 10 eV, the mean ε₂, smoothed by 0.1 eV, has a peak of 6.1 at 6.1 eV.", "Sunlight (AM1.5G) offers 3.1 mA/cm² above the band gap of 2.80 eV, of which a film 500 nm thick on a mirror, with no reflection at its front, absorbs 1.7. With only the radiative loss of a perfect absorber with that gap, a film's efficiency would be 3.9%."]}, "run_times": {"this_property": ["HSE06 single point with band energies (7 atoms, 54 k-points, bands at 3 k-points): 9 s on 16 vCPUs (AMD EPYC).", "r²SCAN+rVV10 single point with independent-particle optics (7 atoms, 100 k-points, 50-point k-mesh for the optics, 64 bands, k·p interpolation between the k-points): 36 s on 4 vCPUs (Intel Xeon).", "r²SCAN+rVV10 single point with independent-particle optics (7 atoms, 100 k-points, 1 k-point for the optics, 13 empty bands): 29 s on 4 vCPUs (Intel Xeon).", "Together these used 6.7 vCPU-minutes."]}}